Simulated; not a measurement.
{"formula": "FeSn2F6", "space_group": "P2_1/c", "property": "band gap", "method": {"name": "HSE06, without phonons or spin–orbit coupling, but for the values that name the coupling", "program": "dft", "known_error": "In our tests on 44 magnetic insulators of 3d metals, HSE06 missed the measured gap, mostly an edge of absorption, by 0.7 eV on average, and was usually too wide."}, "notes": ["Excitations within a partly filled d shell can absorb light far below this gap.", "That is with the moments along c, and is only an estimate, since a magnet's band edges may be other states in the two methods.", "Coordinates of k are in the reciprocal axes of the conventional cell.", "The remaining notes are on the crystal's structure and ground state.", "r²SCAN+U can choose the wrong magnetic order, or give one to a crystal that really has none."], "caution": "The crystal's structure or ground state is in some doubt; see the notes after the results.", "values": {"band_gap_eV": 3.52, "gap_type": "direct", "valence_top_at": "zone-boundary point k = (0.5, 0.5, −0.5)", "conduction_bottom_at": "zone-boundary point k = (0.5, 0.5, −0.5)", "least_direct_gap_eV": 3.52, "band_gap_with_spin_orbit_eV": 3.49, "sizes_of_the_largest_moments_within_atomic_spheres_μB": {"Fe": 3.48}}, "structure": {"cell": {"a": 5.681, "b": 7.843, "c": 9.237, "beta": 123.97}, "sites": [["Fe", "2a", 0, 0, 0], ["Sn", "4e", 0.2807, 0.1265, 0.7489], ["F", "4e", 0.1945, 0.1158, 0.2443], ["F", "4e", 0.2891, 0.6914, 0.605], ["F", "4e", 0.308, 0.131, 0.9849]], "relaxed_in": "r²SCAN+U (U = 2.5 eV on Fe)", "starting_structure": "a calculated one from the Alexandria database"}, "ground_state": {"method": "r²SCAN+U", "program": "dft", "energy_above_hull_meV_per_atom": 35, "band_gap_eV": 2.99, "band_gap_with_spin_orbit_eV": 2.96, "magnetic_order": "antiferromagnetic", "kind_of_order_is_decided_in_this_method": false}, "notes_on_the_results": {"notes": ["The valence bands are as high at the zone-boundary point k = (0.5, 0.5, 0), to within 0.01 eV.", "The gap with spin–orbit coupling is HSE06's, less the 0.03 eV that the coupling takes from the gap in r²SCAN+U on this structure.", "The remaining notes are on the crystal's structure and ground state.", "The magnetic order is undecided, since the lowest states are too close to rank with confidence."]}, "run_times": {"this_property": ["HSE06 single point with band energies (18 atoms, 24 k-points, bands at 5 k-points, spin-polarised): 59 s on 16 vCPUs (AMD EPYC)."]}}